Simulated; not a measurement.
{"formula": "IrSn2", "space_group": "Fm-3m", "property": "lattice thermal conductivity", "of": {"temperature_K": 300}, "method": {"name": "the phonons' Boltzmann equation with three-phonon, four-phonon and isotope scattering but none by electrons, and wave-like tunnelling between branches, on forces from r²SCAN", "program": "The DFT code, phono3py 4.13 and FourPhonon 1.3, with our own scripts for the force constants", "known_error": "In our test on six metals, against the lattice's part in published calculations that have the electrons' scattering, three came within 15% and three were about 2 to 4 times too high, and four carbides and nitrides that we checked for their high values were 4 to 9 times too high."}, "notes": ["The conductivity is a mean over directions, for the perfect lattice as it is at 0 K, whether or not that survives to this temperature.", "The force constants were fitted to the forces in 70 randomly displaced supercells, without the long-range forces of Born charges, which need a gap.", "In r²SCAN the crystal has no gap, or one of under 0.1 eV. Heat that electrons carry, which is most of a good metal's, is left out, and so is their scattering of phonons. In our test, InAs, InSb and black phosphorus, whose calculated gaps are under 0.1 eV, came within 13% of their measured conductivities. Cu, TiC and θ-TaN came within 15% of the lattice's part in published calculations that have that scattering, but W was 4 times as high. Al was about 2 to 3.5 times as high as published even without it.", "The strongest bonds set the cubic forces' share, which says little of a loosely held atom.", "The carriers' medians are weighted by the heat that each mode carries, and that of the free path needn't be the product of the other two. These medians follow whichever modes still carry the heat, so more scattering can raise them.", "Branches are counted from the lowest at each wavevector.", "The phonons' mesh has 4,913 wavevectors, and a listed mode's share of the heat is that of all its equivalent wavevectors together. The modes nearest Γ also stand for the longer waves that the mesh misses, so their shares, and those of the lowest frequencies, depend on the mesh.", "Tunnelling between branches is in the conductivity, and is left out of the shares of the heat and of the medians. Tunnelling isn't calculated again for any figure in grains, with one isotope or without four-phonon scattering.", "The grains' walls are taken to scatter every phonon.", "The heat capacity and the diffusivity too are the vibrations' alone.", "The supercells' electrons are smeared by 0.2 eV, which weakens any anomaly that comes from the Fermi surface.", "Wavevectors q are in the reciprocal axes of the conventional cell.", "The values leave out spin–orbit coupling."], "caution": "The crystal's structure or ground state is in some doubt; see the notes after the results.", "values": {"conductivity_W_per_m_K": 6.7, "isotopically_pure_conductivity_W_per_m_K": 6.8, "conductivity_in_100_nm_grains_W_per_m_K": 5.0, "lattice_thermal_diffusivity_mm2_per_s": 3.6, "isochoric_heat_capacity_MJ_per_m3_K": 1.87, "heat_carriers": {"median_free_path_nm": 13, "median_speed_km_per_s": 1.7, "median_lifetime_ps": 6.5, "percent_of_heat_capacity_that_carries_half_the_heat": 5.7}, "frequency_below_which_heat_is_carried_cm-1": {"50%": 65, "90%": 136}, "percent_of_heat_by_frequency_cm-1": {"0 to 20": 10, "20 to 40": 20, "40 to 60": 15, "60 to 80": 15, "80 to 100": 8, "100 to 120": 12, "120 to 140": 11, "140 to 160": 6, "over 160": 3}, "percent_of_heat_by_branch": {"1": 23, "2": 20, "3": 32, "4": 6, "5": 6, "6": 9, "7 to 9": 5}, "modes_that_carry_the_most_heat": [{"branch": 3, "at": "q = (1/17, 1/17, 1/17)", "equivalent_wavevectors": 8, "frequency_cm-1": 21, "speed_km_per_s": 4.0, "lifetime_ps": 91, "percent_of_heat": 4.1}, {"branch": 3, "at": "q = (3/17, 1/17, 1/17)", "equivalent_wavevectors": 24, "frequency_cm-1": 40, "speed_km_per_s": 3.7, "lifetime_ps": 32, "percent_of_heat": 2.7}, {"branch": 3, "at": "q = (2/17, 0, 0)", "equivalent_wavevectors": 6, "frequency_cm-1": 24, "speed_km_per_s": 3.9, "lifetime_ps": 88, "percent_of_heat": 2.6}, {"branch": 1, "at": "q = (1/17, 1/17, 1/17)", "equivalent_wavevectors": 8, "frequency_cm-1": 9, "speed_km_per_s": 1.7, "lifetime_ps": 260, "percent_of_heat": 2.2}, {"branch": 2, "at": "q = (1/17, 1/17, 1/17)", "equivalent_wavevectors": 8, "frequency_cm-1": 9, "speed_km_per_s": 1.7, "lifetime_ps": 260, "percent_of_heat": 2.2}, {"branch": 3, "at": "q = (2/17, 2/17, 0)", "equivalent_wavevectors": 12, "frequency_cm-1": 34, "speed_km_per_s": 3.8, "lifetime_ps": 38, "percent_of_heat": 1.9}, {"branch": 1, "at": "q = (2/17, 2/17, 0)", "equivalent_wavevectors": 12, "frequency_cm-1": 15, "speed_km_per_s": 1.7, "lifetime_ps": 150, "percent_of_heat": 1.4}, {"branch": 3, "at": "q = (4/17, 2/17, 0)", "equivalent_wavevectors": 24, "frequency_cm-1": 53, "speed_km_per_s": 3.5, "lifetime_ps": 17, "percent_of_heat": 1.2}], "heat_capacity_weighted_anharmonic_linewidth_percent_of_frequency": 1.4, "cubic_forces_at_classical_thermal_displacements_percent_of_harmonic": 20, "four_phonon_percent_of_heat_carrying_phonons_scattering": 8, "tunnelling_percent_of_conductivity": 2}, "structure": {"cell": {"a": 6.367}, "sites": [["Ir", "4a", 0, 0, 0], ["Sn", "8c", 0.25, 0.25, 0.25]], "relaxed_in": "r²SCAN", "starting_structure": "a measured one from the Crystallography Open Database"}, "ground_state": {"method": "r²SCAN", "program": "dft", "energy_above_hull_meV_per_atom": 0, "magnetic_order": "none"}, "notes_on_the_results": {"notes": ["The conductivity would be 10% higher without four-phonon scattering, and 3% lower in the relaxation-time approximation.", "Our own correction for the longest sound waves, which phono3py's mesh samples poorly, gives 6% of the conductivity.", "A separate calculation of its harmonic spectrum, by frozen waves, found no imaginary mode at its own wavevectors.", "The remaining notes are on the crystal's structure and ground state.", "Learned potentials relaxed some other structures of this formula and put them higher, and DFT didn't calculate them, so one may still be lower."]}, "run_times": {"this_property": ["Drawing of randomly displaced supercells: 1 s on 4 vCPUs (Intel Xeon).", "r²SCAN single point, 74 runs: from 7 s (18 atoms, 48 k-points) to 58 s (27 atoms, 48 k-points) on 16 vCPUs, summing to 24 min.", "phono3py and FourPhonon, phonon Boltzmann transport with three-phonon scattering and randomly sampled four-phonon processes, after a fit of force constants to given forces (3 atoms, 4,913 three-phonon q-points): 77 s on 16 vCPUs (Intel Xeon).", "Together these used 6.8 vCPU-hours."]}}